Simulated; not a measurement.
{"material": "amorphous Nb₀.₈Y₀.₂O₂.₃ on monolayer WSe₂", "family": "amorphous insulators on monolayer channels", "design": {"channel": "WSe2", "host": "Nb", "guest": "Y", "share": 0.2, "nitrogen": 0}, "what": "one periodic stack of amorphous Nb₀.₈Y₀.₂O₂.₃ and monolayer WSe₂, with two interfaces", "formula": "Nb29W12Y7H8O87Se24", "method": "A stack is periodic, with one perfect trigonal prismatic sheet of 12 formula units between the two faces of a film of the insulator. The film was melted and quenched alone by the learned potential PET-MAD, with every mass set to 25 u, and four hydrogens on each face, which extra anions balance (two H₂O in an oxide). Restraints kept it within 21 Å, the anions apart, and each hydrogen on an anion near its face. That potential, with D3's dispersion, laid the sheet on the film and set the stack's height. Then r²SCAN+rVV10 relaxed its atoms for up to about eight steps at Γ, and r²SCAN at one other k-point lined up the sheet and the film's middle by the potentials at their atoms. The insulator's edges are medians over 6 cells of the glass alone, which PET-MAD quenched and r²SCAN relaxed. They are from PBE0 with 1/ε∞ of exact exchange, in one snapshot of PET-MAD's zero-point and 300 K vibrations. The sheet is cut from the 2H crystal, as r²SCAN+rVV10 relaxes that. Its edges are the free sheet's in HSE06, each moved as spin–orbit coupling moves r²SCAN's. The code is our DFT code, but for the crystal, the spin–orbit shifts and the glass's ε∞, which are VASP's.", "check_against_measurements": {"summary": "This method failed its check, against 20 barriers for holes by photoemission on MoS₂ and WS₂ of one or more layers. A change of insulator was 1.31 eV off (root mean square), where 0.5 was allowed and predicting no change gives 1.28. The values were 1.0 eV off, and the worst, one each of TiO₂ and ZnO, 2.5 eV. Three changes of channel on silica were 0.95 eV off, against 0.57. Six conduction edges by internal photoemission were from 0.4 eV too low to 1.4 eV too high. These figures are from before hydrogen was tethered to the anions in the melt. The channel's gap, which the barrier for electrons subtracts, is unchecked, as are the density, the permittivity and the bonds.", "properties": {}}, "caveats": ["The barriers rest on the dipoles of the film's faces, which the potential and the assumed amount of hydrogen set, and the standard errors leave that out. The potential feels no long-range field, and nothing keeps a film unpolarised. So a stack's barriers are for the film's middle, between faces whose own can differ by 2 eV. An insulator that is grown on a sheet may meet it quite differently, and its screening of the sheet's gap isn't included.", "A stack has a gap if r²SCAN gives it over 0.3 eV at its one k-point. The others are averaged in, and the mean is unsound if they are the majority.", "By our own rule, a cell is partly crystallised if its cations' strongest Bragg peak is over half a perfect crystal's. Glassy ones have 0.15 to 0.4 of it, and some lie between.", "The hybrid's gaps of these glasses can miss those of real films by about 2 eV either way. Silica's is 9.9 eV against a measured 8.9 (Afanas'ev and Stesmans, 2000).", "The quick quench leaves defects in some films, such as molecules of water, or silicon with under four anions."], "this_stack": {"electron_barrier_ev": 0.086, "hole_barrier_ev": 3.453, "r2scan_gap_at_one_k_point_ev": 1.535}, "mean_of_all_stacks": {"electron_barrier_ev": -0.048, "hole_barrier_ev": 3.588, "percent_with_a_gap": 100.0}, "partly_crystallised": false, "strongest_bragg_peak_of_the_cations": 0.286, "closest_pair_across_without_hydrogen": {"atoms": "Se–O", "angstrom": 2.96}, "hydrogens_on_no_anion": 0, "oxygens_with_two_or_more_hydrogens": 2, "quench_ps": 15.0, "structure_from_learned_potential": {"lattice_angstrom": [[11.424, 0.0, 0.0], [-5.712, 9.894, 0.0], [0.0, 0.0, 24.813]], "sites_fractional": [["W", 0.1635, 0.6478, 0.0545], ["Se", 0.8316, 0.3157, 0.9861], ["Se", 0.8283, 0.3133, 0.1204], ["W", 0.3301, 0.9802, 0.0526], ["Se", 0.9968, 0.6489, 0.9879], ["Se", 0.9964, 0.6481, 0.1211], ["W", 0.1622, 0.1467, 0.0534], ["Se", 0.8309, 0.8148, 0.986], ["Se", 0.83, 0.8149, 0.1209], ["W", 0.3308, 0.4815, 0.054], ["Se", 0.997, 0.1485, 0.9864], ["Se", 0.9964, 0.1471, 0.1208], ["W", 0.4975, 0.8139, 0.0532], ["Se", 0.1635, 0.4805, 0.9884], ["Se", 0.1633, 0.4805, 0.1212], ["W", 0.4978, 0.3136, 0.0529], ["Se", 0.1627, 0.9808, 0.9861], ["Se", 0.165, 0.9816, 0.1204], ["W", 0.6643, 0.6485, 0.0534], ["Se", 0.3301, 0.3147, 0.9869], ["Se", 0.3309, 0.3131, 0.1197], ["W", 0.8305, 0.981, 0.0533], ["Se", 0.4969, 0.6469, 0.9865], ["Se", 0.4977, 0.6482, 0.1207], ["W", 0.6638, 0.1472, 0.0522], ["Se", 0.3294, 0.812, 0.9863], ["Se", 0.3316, 0.8155, 0.1205], ["W", 0.8299, 0.4811, 0.0537], ["Se", 0.4968, 0.1473, 0.9852], ["Se", 0.4973, 0.1457, 0.1186], ["W", 0.9967, 0.8155, 0.054], ["Se", 0.664, 0.4815, 0.9862], ["Se", 0.663, 0.4806, 0.12], ["W", 0.996, 0.3137, 0.0541], ["Se", 0.6638, 0.9798, 0.9857], ["Se", 0.6637, 0.9817, 0.1199], ["O", 0.3488, 0.294, 0.8561], ["Nb", 0.5681, 0.5456, 0.7556], ["Nb", 0.4714, 0.5632, 0.4076], ["O", 0.5371, 0.6576, 0.7962], ["O", 0.6107, 0.4183, 0.8018], ["O", 0.8367, 0.7328, 0.5058], ["O", 0.2603, 0.6941, 0.8033], ["O", 0.7649, 0.3416, 0.6061], ["O", 0.7319, 0.3912, 0.7], ["O", 0.7569, 0.1242, 0.7522], ["Nb", 0.1649, 0.9119, 0.4701], ["O", 0.3092, 0.4922, 0.8815], ["Nb", 0.6309, 0.2861, 0.5126], ["O", 0.4475, 0.2093, 0.3241], ["O", 0.4908, 0.9203, 0.7754], ["Nb", 0.8726, 0.1962, 0.8198], ["Nb", 0.8414, 0.0084, 0.7311], ["O", 0.4054, 0.417, 0.3455], ["O", 0.7697, 0.0938, 0.5636], ["Nb", 0.9388, 0.8044, 0.5812], ["Nb", 0.7972, 0.4806, 0.7731], ["Nb", 0.5813, 0.2333, 0.6616], ["O", 0.0357, 0.9836, 0.4691], ["O", 0.6496, 0.1101, 0.6517], ["Y", 0.1197, 0.8504, 0.3342], ["O", 0.5127, 0.3541, 0.6456], ["O", 0.4815, 0.9462, 0.5663], ["Nb", 0.3311, 0.464, 0.5256], ["O", 0.0276, 0.3291, 0.8587], ["Y", 0.2551, 0.6869, 0.4269], ["Nb", 0.1826, 0.5057, 0.8383], ["Nb", 0.2517, 0.6586, 0.6266], ["O", 0.2725, 0.8847, 0.2568], ["O", 0.8313, 0.3565, 0.4936], ["O", 0.5327, 0.5744, 0.5465], ["O", 0.1595, 0.0511, 0.2903], ["O", 0.2571, 0.7675, 0.3476], ["O", 0.3078, 0.624, 0.2538], ["O", 0.0545, 0.7782, 0.5305], ["Nb", 0.9969, 0.3505, 0.4977], ["O", 0.072, 0.9297, 0.6256], ["O", 0.5222, 0.1896, 0.5755], ["O", 0.2368, 0.005, 0.4042], ["Nb", 0.3544, 0.7981, 0.2839], ["O", 0.4237, 0.4179, 0.4528], ["Nb", 0.5867, 0.0937, 0.7929], ["O", 0.4348, 0.7575, 0.6486], ["Nb", 0.1083, 0.6938, 0.7675], ["Nb", 0.3553, 0.0006, 0.5864], ["O", 0.9223, 0.1898, 0.4566], ["O", 0.1516, 0.1928, 0.3853], ["O", 0.4709, 0.1282, 0.8379], ["O", 0.8702, 0.0874, 0.659], ["O", 0.533, 0.1792, 0.7363], ["O", 0.0792, 0.7505, 0.4256], ["O", 0.2635, 0.0333, 0.5311], ["O", 0.7481, 0.6214, 0.7425], ["Nb", 0.3616, 0.374, 0.6612], ["Nb", 0.2923, 0.4795, 0.3002], ["O", 0.0146, 0.2312, 0.7496], ["O", 0.4085, 0.3537, 0.7419], ["Nb", 0.8432, 0.2138, 0.6166], ["Nb", 0.5205, 0.9365, 0.4862], ["O", 0.4852, 0.5641, 0.6906], ["Y", 0.9009, 0.5837, 0.4772], ["O", 0.8736, 0.0324, 0.81], ["O", 0.9522, 0.5937, 0.7139], ["O", 0.1614, 0.8497, 0.7262], ["O", 0.6128, 0.853, 0.5214], ["Nb", 0.1035, 0.4021, 0.7207], ["Nb", 0.16, 0.0151, 0.7029], ["Y", 0.425, 0.7175, 0.7403], ["O", 0.5388, 0.8928, 0.2957], ["O", 0.5038, 0.2382, 0.4609], ["O", 0.1224, 0.3703, 0.3052], ["O", 0.7853, 0.326, 0.8041], ["O", 0.7075, 0.1079, 0.8557], ["O", 0.2201, 0.1948, 0.6749], ["O", 0.2463, 0.8143, 0.6088], ["O", 0.9523, 0.3703, 0.675], ["O", 0.2286, 0.4448, 0.6615], ["O", 0.6302, 0.1116, 0.4772], ["O", 0.7805, 0.5534, 0.4028], ["Y", 0.3643, 0.2299, 0.4003], ["Y", 0.6555, 0.8652, 0.3592], ["O", 0.0759, 0.5257, 0.4679], ["O", 0.3482, 0.6012, 0.3628], ["O", 0.2525, 0.0939, 0.7679], ["O", 0.0417, 0.4816, 0.7763], ["O", 0.1182, 0.603, 0.8854], ["O", 0.1602, 0.8427, 0.8366], ["O", 0.2029, 0.637, 0.7026], ["Nb", 0.7833, 0.634, 0.3403], ["O", 0.8539, 0.6409, 0.6162], ["O", 0.3792, 0.6078, 0.4634], ["O", 0.8605, 0.0075, 0.376], ["O", 0.6863, 0.4902, 0.2862], ["O", 0.943, 0.6265, 0.8105], ["O", 0.6218, 0.6598, 0.3431], ["Nb", 0.507, 0.3498, 0.276], ["O", 0.7825, 0.8324, 0.5845], ["O", 0.6793, 0.8669, 0.7101], ["O", 0.956, 0.6389, 0.3064], ["Nb", 0.8949, 0.5075, 0.6458], ["O", 0.3233, 0.8694, 0.4781], ["O", 0.0005, 0.328, 0.5716], ["O", 0.9843, 0.9637, 0.7228], ["O", 0.5073, 0.2768, 0.2151], ["Nb", 0.4099, 0.2411, 0.8026], ["O", 0.2816, 0.5767, 0.5627], ["O", 0.3681, 0.4013, 0.2443], ["O", 0.9104, 0.8141, 0.3429], ["O", 0.368, 0.0713, 0.6557], ["O", 0.3232, 0.3569, 0.5832], ["O", 0.2603, 0.479, 0.7725], ["O", 0.6919, 0.4646, 0.5156], ["O", 0.0502, 0.5702, 0.6067], ["O", 0.5145, 0.8624, 0.4175], ["O", 0.1701, 0.3437, 0.4902], ["Nb", 0.6704, 0.7227, 0.5165], ["Nb", 0.9982, 0.0946, 0.4235], ["Y", 0.6396, 0.9109, 0.6174], ["O", 0.637, 0.7083, 0.4396], ["H", 0.9499, 0.5583, 0.2916], ["H", 0.2558, 0.0972, 0.2827], ["H", 0.1438, 0.1111, 0.3133], ["H", 0.3453, 0.3796, 0.2063], ["H", 0.0306, 0.5468, 0.9013], ["H", 0.3373, 0.4236, 0.8741], ["H", 0.2517, 0.9183, 0.8338], ["H", 0.1594, 0.7827, 0.865]]}, "structure_after_r2scan": {"lattice_angstrom": [[11.424, 0.0, 0.0], [-5.712, 9.894, 0.0], [0.0, 0.0, 24.813]], "sites_fractional": [["W", 0.1452, 0.6048, 0.0619], ["Se", 0.8116, 0.2717, 0.9939], ["Se", 0.8105, 0.2705, 0.1288], ["W", 0.3117, 0.9384, 0.0611], ["Se", 0.9768, 0.6043, 0.9955], ["Se", 0.9779, 0.6049, 0.129], ["W", 0.1435, 0.104, 0.061], ["Se", 0.8117, 0.7717, 0.9939], ["Se", 0.8111, 0.7714, 0.1289], ["W", 0.3116, 0.4392, 0.0611], ["Se", 0.9775, 0.1051, 0.9937], ["Se", 0.9779, 0.1044, 0.1287], ["W", 0.4788, 0.7716, 0.0612], ["Se", 0.1441, 0.438, 0.9945], ["Se", 0.1448, 0.4378, 0.129], ["W", 0.4791, 0.2712, 0.0612], ["Se", 0.1444, 0.9378, 0.9938], ["Se", 0.1454, 0.9386, 0.1287], ["W", 0.6452, 0.6047, 0.0612], ["Se", 0.3114, 0.2717, 0.994], ["Se", 0.3111, 0.271, 0.1274], ["W", 0.8114, 0.9381, 0.0613], ["Se", 0.4789, 0.6052, 0.9938], ["Se", 0.4788, 0.6052, 0.1286], ["W", 0.6444, 0.1043, 0.061], ["Se", 0.3117, 0.7711, 0.9942], ["Se", 0.3127, 0.7725, 0.1287], ["W", 0.8104, 0.4373, 0.0618], ["Se", 0.4782, 0.1046, 0.9934], ["Se", 0.478, 0.1038, 0.1283], ["W", 0.9782, 0.7724, 0.0617], ["Se", 0.645, 0.4379, 0.9937], ["Se", 0.6444, 0.4381, 0.1287], ["W", 0.9778, 0.2713, 0.0616], ["Se", 0.6449, 0.9379, 0.9937], ["Se", 0.6449, 0.9384, 0.1286], ["O", 0.3517, 0.3067, 0.8526], ["Nb", 0.5722, 0.5581, 0.7534], ["Nb", 0.4807, 0.579, 0.4055], ["O", 0.5437, 0.6717, 0.7937], ["O", 0.6143, 0.4304, 0.7993], ["O", 0.8439, 0.7443, 0.5034], ["O", 0.2631, 0.7074, 0.8009], ["O", 0.7692, 0.3535, 0.6029], ["O", 0.7372, 0.4017, 0.6971], ["O", 0.7624, 0.1338, 0.7493], ["Nb", 0.1714, 0.9222, 0.4666], ["O", 0.3065, 0.5, 0.8808], ["Nb", 0.6372, 0.2968, 0.514], ["O", 0.4901, 0.2442, 0.3363], ["O", 0.4972, 0.9345, 0.7717], ["Nb", 0.8762, 0.2034, 0.8171], ["Nb", 0.8477, 0.019, 0.7279], ["O", 0.4136, 0.4304, 0.3465], ["O", 0.7757, 0.1096, 0.5607], ["Nb", 0.9483, 0.818, 0.5777], ["Nb", 0.8001, 0.491, 0.7709], ["Nb", 0.5873, 0.2455, 0.6595], ["O", 0.0441, 0.9955, 0.4649], ["O", 0.6548, 0.1223, 0.65], ["Y", 0.127, 0.8645, 0.3309], ["O", 0.5171, 0.3658, 0.644], ["O", 0.4851, 0.9581, 0.5636], ["Nb", 0.3401, 0.4765, 0.5221], ["O", 0.0285, 0.3415, 0.8555], ["Y", 0.2595, 0.6963, 0.423], ["Nb", 0.1824, 0.518, 0.8387], ["Nb", 0.2577, 0.6658, 0.6244], ["O", 0.2709, 0.8966, 0.2537], ["O", 0.836, 0.3667, 0.4913], ["O", 0.5407, 0.5925, 0.5459], ["O", 0.1661, 0.0608, 0.2858], ["O", 0.2649, 0.7804, 0.3436], ["O", 0.3091, 0.6316, 0.2533], ["O", 0.0607, 0.7873, 0.5273], ["Nb", 0.0012, 0.3611, 0.4948], ["O", 0.0865, 0.9429, 0.6212], ["O", 0.5251, 0.1976, 0.5768], ["O", 0.2465, 0.0165, 0.4016], ["Nb", 0.3559, 0.8104, 0.2786], ["O", 0.4344, 0.4355, 0.4532], ["Nb", 0.5917, 0.1073, 0.7909], ["O", 0.4394, 0.77, 0.6466], ["Nb", 0.1122, 0.7071, 0.7661], ["Nb", 0.3556, 0.0077, 0.5851], ["O", 0.933, 0.2037, 0.4518], ["O", 0.1595, 0.2012, 0.3807], ["O", 0.4749, 0.1401, 0.8355], ["O", 0.8749, 0.0994, 0.656], ["O", 0.5366, 0.1912, 0.7339], ["O", 0.0847, 0.7611, 0.4226], ["O", 0.2692, 0.042, 0.5282], ["O", 0.7518, 0.6308, 0.739], ["Nb", 0.3674, 0.3878, 0.659], ["Nb", 0.2964, 0.4894, 0.2988], ["O", 0.0195, 0.246, 0.747], ["O", 0.412, 0.367, 0.7396], ["Nb", 0.8504, 0.2273, 0.6145], ["Nb", 0.5253, 0.9478, 0.483], ["O", 0.4899, 0.5774, 0.6884], ["Y", 0.905, 0.5938, 0.4739], ["O", 0.8807, 0.042, 0.8063], ["O", 0.957, 0.6058, 0.7113], ["O", 0.1673, 0.8614, 0.7238], ["O", 0.6203, 0.8682, 0.5193], ["Nb", 0.1103, 0.4184, 0.7196], ["Nb", 0.1704, 0.0286, 0.6987], ["Y", 0.4281, 0.7296, 0.7389], ["O", 0.5391, 0.9046, 0.2917], ["O", 0.4999, 0.2473, 0.4675], ["O", 0.1269, 0.3845, 0.3078], ["O", 0.7836, 0.3317, 0.7996], ["O", 0.7118, 0.1165, 0.8528], ["O", 0.2254, 0.2092, 0.6722], ["O", 0.251, 0.8221, 0.606], ["O", 0.957, 0.3824, 0.6724], ["O", 0.2344, 0.461, 0.6593], ["O", 0.6321, 0.1239, 0.4753], ["O", 0.7834, 0.5638, 0.3996], ["Y", 0.3722, 0.2437, 0.4026], ["Y", 0.6612, 0.8793, 0.3533], ["O", 0.0807, 0.5355, 0.4647], ["O", 0.3579, 0.6147, 0.3612], ["O", 0.2578, 0.1065, 0.7643], ["O", 0.0441, 0.4953, 0.7746], ["O", 0.1275, 0.6215, 0.885], ["O", 0.1598, 0.854, 0.8346], ["O", 0.2054, 0.6467, 0.7006], ["Nb", 0.7903, 0.6454, 0.3365], ["O", 0.862, 0.6543, 0.613], ["O", 0.3859, 0.6226, 0.4616], ["O", 0.867, 0.0193, 0.3717], ["O", 0.6946, 0.5103, 0.2801], ["O", 0.9444, 0.6364, 0.8084], ["O", 0.6271, 0.6723, 0.3414], ["Nb", 0.5157, 0.3609, 0.2811], ["O", 0.793, 0.8489, 0.5811], ["O", 0.6859, 0.8781, 0.7069], ["O", 0.965, 0.6511, 0.3053], ["Nb", 0.901, 0.5201, 0.6435], ["O", 0.3281, 0.8776, 0.4743], ["O", 0.0064, 0.3399, 0.5689], ["O", 0.9928, 0.9784, 0.7172], ["O", 0.491, 0.2592, 0.2258], ["Nb", 0.4137, 0.2528, 0.8002], ["O", 0.2881, 0.5887, 0.5601], ["O", 0.3643, 0.397, 0.2477], ["O", 0.9158, 0.8257, 0.3398], ["O", 0.3659, 0.0787, 0.6548], ["O", 0.3301, 0.3715, 0.5811], ["O", 0.2634, 0.4931, 0.7715], ["O", 0.6984, 0.4757, 0.5154], ["O", 0.0557, 0.5812, 0.6044], ["O", 0.5242, 0.8763, 0.4142], ["O", 0.1778, 0.3576, 0.4877], ["Nb", 0.6791, 0.7383, 0.515], ["Nb", 0.0056, 0.1053, 0.4185], ["Y", 0.6453, 0.9246, 0.6147], ["O", 0.6449, 0.7238, 0.4382], ["H", 0.9591, 0.5746, 0.2867], ["H", 0.2392, 0.0938, 0.2598], ["H", 0.1586, 0.1359, 0.3008], ["H", 0.3345, 0.3606, 0.2113], ["H", 0.0524, 0.5724, 0.9095], ["H", 0.3354, 0.4316, 0.8746], ["H", 0.2518, 0.9294, 0.8333], ["H", 0.1563, 0.7964, 0.8648]]}, "definitions": "The barrier for holes is the channel's valence edge less the insulator's, and that for electrons is the insulator's conduction edge less the channel's. By our own rule, the glass's valence edge passes over one filled level for every 20 anions, which in oxides usually puts it 0.2 to 0.7 eV under the highest, and with nitrogen can put it further. Its conduction edge passes over up to as many empty levels that are spread over fewer than ten atoms.", "run_times": ["r²SCAN and HSE06 on the channel in our DFT code, 2 runs (3 to 12 atoms): 24 to 45 s each on 16 vCPUs (AMD EPYC, Intel Xeon).", "melt, quench and vibrations of the glass with PET-MAD, 6 runs (99 atoms): 2,454 to 2,585 s each on 4 vCPUs (AMD EPYC).", "r²SCAN relaxation of the glass in our DFT code, 6 runs (99 atoms): 217 to 1,347 s each on 16 vCPUs (AMD EPYC, Intel Xeon).", "levels of the glass in our DFT code, once with HSE06 and twice with dielectric-dependent PBE0, 6 runs (99 atoms): 314 to 1,065 s each on 16 vCPUs (AMD EPYC, Intel Xeon).", "melt and quench of the film with PET-MAD, 16 runs (131 atoms): 2,088 to 4,476 s each on 4 vCPUs (AMD EPYC).", "relaxation of the sheet on the film with PET-MAD and D3, 16 runs (167 atoms): 264 to 765 s each on 4 vCPUs (AMD EPYC, Intel Xeon).", "r²SCAN+rVV10 relaxation of the stack in our DFT code, 16 runs (167 atoms): 78 to 166 s each on 16 vCPUs (AMD EPYC)."]}